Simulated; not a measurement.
{"formula": "Li2CaHfF8", "space_group": "I-4", "property": "Bader charges", "method": {"name": "r²SCAN, with Bader's analysis of the density", "program": "our DFT code", "known_error": "In our tests on over 100 crystals, our DFT code's and VASP's mean charges of an element differed by 0.01 e in the median, and by about 0.3 e at most, in perchlorates, where our DFT code's match a calculation with all the electrons."}, "notes": ["A Bader charge is not an oxidation state: in a salt it's usually smaller, and in an alloy it also counts how the atoms share the space.", "Our own script averages the atoms' charges, and gives any maximum of the density on a bond between two like atoms of a non-metal or metalloid to those atoms.", "The values leave out spin–orbit coupling.", "The remaining notes are on the crystal's structure and ground state.", "The gap of a halide in r²SCAN is typically 25 to 35% too narrow, by our tests."], "structure": {"cell": {"a": 5.089, "c": 10.495}, "sites": [["Li", "2a", 0, 0, 0], ["Li", "2c", 0, 0.5, 0.25], ["Ca", "2b", 0, 0, 0.5], ["Hf", "2d", 0, 0.5, 0.75], ["F", "8g", 0.1468, 0.2874, 0.9112], ["F", "8g", 0.1843, 0.7856, 0.3203]], "relaxed_in": "r²SCAN", "starting_structure": "a measured one from the Crystallography Open Database"}, "values": {"mean_charges_e": {"Li": 0.92, "Ca": 1.7, "Hf": 2.94, "F": -0.81}, "mean_basin_volumes_Å3": {"Li": 3.1, "Ca": 11.0, "Hf": 9.2, "F": 13.7}}, "ground_state": {"method": "r²SCAN", "program": "our DFT code", "energy_above_hull_meV_per_atom": 0, "magnetic_order": "none"}, "run_times": {"this_property": ["Our DFT code, r²SCAN single point with Bader charges (12 atoms, 288 k-points): 17 s on 4 vCPUs (AMD EPYC)."]}}